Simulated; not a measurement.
{"formula": "Pd2ZrO6", "space_group": "P-31m", "property": "elastic stiffness", "method": {"name": "r²SCAN, from the stresses under strains of about 1% with the atoms relaxed, at 0 K", "program": "dft", "known_error": "In our tests of r²SCAN on semiconductors and insulators without moments, the bulk modulus was typically 6% from the measured one (167 crystals), and the shear modulus 4%, mostly too high (57)."}, "notes": ["The constants are the independent ones, in Voigt's notation, with x along a and y in the plane of a and b.", "The first three moduli are a polycrystal's, as Hill's means of Reuss's and Voigt's bounds, and they give the sound speeds and the Debye temperature. The hydrostatic bulk modulus is a single crystal's, in the limit of zero pressure. The minimum conductivity is Cahill's estimate of what vibrations alone would carry in the same solid fully disordered, at high temperature, and isn't the crystal's.", "An elastically stable crystal can still have unstable vibrations.", "The remaining notes are on the crystal's structure and ground state.", "In our tests on compounds of Rh, Ir, Pd, Pt or Au with oxygen or a halogen, the gap in r²SCAN was typically 30 to 50% narrower than HSE06's, which may itself be too wide."], "structure": {"cell": {"a": 5.092, "c": 4.53}, "sites": [["Pd", "2c", "1/3", "2/3", 0], ["Zr", "1b", 0, 0, 0.5], ["O", "6k", 0.3426, 0, 0.2369]], "relaxed_in": "r²SCAN", "starting_structure": "a calculated one from the Alexandria database"}, "values": {"bulk_modulus_GPa": 217, "shear_modulus_GPa": 92.9, "young_modulus_GPa": 244, "poisson_ratio": 0.31, "elastically_stable": true, "elastic_constants_GPa": {"C11": 354, "C12": 172, "C13": 175, "C33": 239, "C44": 132, "C15": -0.3}, "density_g_per_cm3": 6.53, "hydrostatic_bulk_modulus_GPa": 212, "bulk_modulus_bounds_GPa": [212, 221], "shear_modulus_bounds_GPa": [86.6, 99.2], "universal_anisotropy_index": 0.77, "bulk_over_shear_modulus": 2.33, "young_moduli_along_x_y_z_GPa": [218, 218, 123], "linear_compressibilities_along_x_y_z_per_TPa": [0.99, 0.99, 2.73], "longitudinal_sound_speed_km_per_s": 7.22, "transverse_sound_speed_km_per_s": 3.77, "mean_sound_speed_km_per_s": 4.22, "debye_temperature_K": 560, "minimum_lattice_thermal_conductivity_W_per_m_K": 1.6}, "ground_state": {"method": "r²SCAN", "program": "dft", "energy_above_hull_meV_per_atom": 53, "magnetic_order": "none"}, "run_times": {"this_property": ["r²SCAN relaxation in a fixed cell for the elastic constants, 4 runs (9 atoms, 252 k-points): from 5 s (4 steps) to 7 s (5 steps) on 16 vCPUs (AMD EPYC), summing to 24 s."]}}